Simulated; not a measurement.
{"formula": "Y2AlSi2", "space_group": "Immm", "property": "phonon spectrum", "method": {"name": "harmonic phonons by finite displacements in r²SCAN", "program": "The DFT code for the forces and phonopy 4.13 for the interpolation, with our own scripts for the force constants and sums", "known_error": "In our tests on crystals that r²SCAN makes metals without moments, the entropy at 298 K was typically 2% from the measured one and at worst 13% too low (13 crystals), the highest optical frequency at Γ, without any longitudinal shift, typically 4% and at worst 14% (14), and the zone's boundary wasn't tested."}, "notes": ["The force constants are from frozen waves at 12 distinct wavevectors, on a superlattice that is at least 14 Å across.", "The electrons are smeared by 0.15 eV, which weakens any anomaly that comes from the Fermi surface.", "The sums over the modes are given whether or not the crystal survives to each temperature, and leave out anharmonicity, thermal expansion and the electrons' part.", "The k-points can move a metal's low modes far: in our tests a denser mesh raised one by half in one metal, and made a large imaginary one real in another.", "An instability that the Fermi surface causes between the calculated wavevectors could be missed, as could a weak one to a uniform strain.", "The Debye temperature is that of a Debye spectrum with the same mean frequency, and can lie far from the usual one, which rests on the sound waves.", "The dispersion's lines are in the reciprocal axes of the conventional cell, and run from Γ up to the wave that doubles the primitive cell. A point with * is interpolated, which is least sure for the lowest branches, and can make a real mode imaginary.", "Wavevectors q are in the reciprocal axes of the conventional cell."], "structure": {"cell": {"a": 4.076, "b": 5.706, "c": 8.755}, "sites": [["Y", "4i", 0, 0, 0.2894], ["Al", "2b", 0, 0.5, 0.5], ["Si", "4g", 0, 0.2898, 0]], "relaxed_in": "r²SCAN", "starting_structure": "a measured one from the Crystallography Open Database"}, "values": {"has_imaginary_modes": false, "highest_frequency_cm-1": 388, "optical_frequencies_at_gamma_cm-1": [145, 167, 168, 187, 191, 226, 257, 274, 277, 284, 340, 367], "frequencies_at_zone_boundary_cm-1": {"q = (0, 1/2, 1/2)": [100, 125, 134, 140, 156, 161, 189, 193, 230, 234, 270, 270, 275, 355, 387], "q = (0, 0, 1)": [117, 146, 149, 150, 154, 161, 175, 183, 197, 250, 257, 269, 282, 339, 363], "q = (1/2, 0, 1/2)": [128, 134, 145, 145, 158, 164, 178, 190, 219, 259, 267, 276, 292, 309, 365], "q = (1/2, 1/2, 0)": [128, 132, 152, 153, 155, 170, 185, 191, 195, 263, 269, 275, 308, 312, 387]}, "dispersion_cm-1": {"(ζ, 0, 0)": {"ζ = 0": [0, 0, 0, 145, 167, 168, 187, 191, 226, 257, 274, 277, 284, 339, 367], "ζ = 1/4*": [77, 88, 115, 152, 157, 169, 183, 193, 230, 243, 259, 277, 298, 319, 372], "ζ = 1/2": [130, 132, 146, 149, 150, 163, 179, 188, 219, 259, 267, 275, 293, 309, 365], "ζ = 3/4*": [124, 125, 142, 149, 164, 166, 168, 182, 236, 247, 257, 259, 294, 320, 371], "ζ = 1": [117, 146, 149, 150, 154, 161, 175, 183, 197, 250, 257, 269, 282, 339, 363]}, "(0, ζ, 0)": {"ζ = 0": [0, 0, 0, 145, 167, 168, 187, 191, 226, 257, 274, 277, 284, 339, 367], "ζ = 1/4*": [57, 58, 87, 146, 164, 167, 189, 196, 213, 262, 269, 276, 282, 347, 377], "ζ = 1/2": [109, 111, 140, 142, 156, 165, 183, 188, 224, 242, 264, 276, 277, 355, 387], "ζ = 3/4*": [123, 145, 146, 149, 156, 161, 180, 183, 196, 255, 265, 267, 271, 349, 376], "ζ = 1": [117, 146, 149, 150, 154, 161, 175, 183, 197, 250, 257, 269, 282, 339, 363]}, "(0, 0, ζ)": {"ζ = 0": [0, 0, 0, 145, 167, 168, 187, 191, 226, 257, 274, 277, 284, 339, 367], "ζ = 1/4*": [38, 43, 62, 147, 164, 168, 184, 194, 223, 256, 274, 278, 280, 340, 366], "ζ = 1/2": [73, 84, 115, 153, 161, 166, 175, 195, 215, 254, 270, 273, 280, 340, 365], "ζ = 3/4*": [102, 120, 152, 158, 160, 162, 162, 190, 203, 256, 257, 271, 281, 339, 363], "ζ = 1": [117, 146, 149, 150, 154, 161, 175, 183, 197, 250, 257, 269, 282, 339, 363]}}, "density_of_states": {"bin_width_cm-1": 20, "percent_of_modes": [0, 0, 0, 1, 2, 4, 8, 16, 10, 12, 5, 2, 6, 15, 4, 5, 2, 2, 4, 3]}, "mean_frequency_cm-1": 214, "mean_frequency_by_element_cm-1": {"Y": 152, "Al": 226, "Si": 270}, "debye_temperature_of_the_mean_frequency_K": 410, "widest_gap_cm-1": 8, "branch_groups": [{"branches": 14, "range_cm-1": [0, 355], "kinetic_energy_percent": {"Y": 43, "Si": 36, "Al": 21}}, {"branches": 1, "range_cm-1": [363, 388], "kinetic_energy_percent": {"Si": 93}}], "zero_point_energy_meV_per_atom": 39.8, "vibrational_free_energy_meV_per_atom": {"50 K": 40, "100 K": 38, "200 K": 24, "298 K": 1, "600 K": -113, "1000 K": -322}, "vibrational_entropy_J_per_K_mol_atoms": {"50 K": 1.3, "100 K": 6.9, "200 K": 18.5, "298 K": 27.1, "600 K": 43.7, "1000 K": 56.2}, "isochoric_heat_capacity_J_per_K_mol_atoms": {"50 K": 4.0, "100 K": 12.6, "200 K": 20.3, "298 K": 22.6, "600 K": 24.3, "1000 K": 24.7}, "isochoric_specific_heat_at_298_K_J_per_g_K": 0.434, "mean_on_site_force_constant_N_per_m": {"Y": 130, "Al": 88, "Si": 128}, "rms_displacement_along_one_axis_at_298_K_Å": {"Y": 0.069, "Al": 0.087, "Si": 0.075}, "rms_displacement_along_one_axis_at_0_K_Å": {"Y": 0.037, "Al": 0.055, "Si": 0.05}, "rms_displacement_by_axis_at_298_K_Å": {"Y": {"a": 0.07, "b": 0.072, "c": 0.065}, "Al": {"a": 0.075, "b": 0.088, "c": 0.096}, "Si": {"a": 0.074, "b": 0.074, "c": 0.077}}}, "ground_state": {"method": "r²SCAN", "program": "dft", "energy_above_hull_meV_per_atom": 0, "magnetic_order": "none"}, "notes_on_the_results": {"notes": ["The zone's boundary is listed only where a wave doubles the cell. The softest mode there has 85% of its kinetic energy on Y and 15% on Si. Y moves furthest."]}, "run_times": {"this_property": ["r²SCAN single point (5 atoms, 1,152 k-points): 17 s on 4 vCPUs (Intel Xeon).", "r²SCAN single point, 54 runs: from 9 s (5 atoms, 1,152 k-points) to 92 s (20 atoms, 288 k-points) on 16 vCPUs, summing to 37 min.", "phonopy, phonon spectrum and thermal properties from given force constants (5 atoms): 1 s on 4 vCPUs (Intel Xeon).", "phonopy, phonon density of states from given force constants (5 atoms): 1 s on 4 vCPUs (Intel Xeon).", "phonopy, phonon dispersion from given force constants (5 atoms): 1 s on 4 vCPUs (Intel Xeon).", "Together these used 9.9 vCPU-hours."]}}